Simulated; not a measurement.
{"formula": "Cu2FeSnS4", "space_group": "P-42m", "property": "Bader charges", "method": {"name": "r²SCAN, with Bader's analysis of the density", "program": "our DFT code", "known_error": "In our tests on over 100 crystals, our DFT code's and VASP's mean charges of an element differed by 0.01 e in the median, and by about 0.3 e at most, in perchlorates, where our DFT code's match a calculation with all the electrons."}, "notes": ["A Bader charge is not an oxidation state: in a salt it's usually smaller, and in an alloy it also counts how the atoms share the space.", "Our own script averages the atoms' charges, and gives any maximum of the density on a bond between two like atoms of a non-metal or metalloid to those atoms.", "Electrons between the atoms, as in an electride, count as an atom's unless the density has a maximum there.", "The values leave out spin–orbit coupling.", "The remaining notes are on the crystal's structure and ground state.", "r²SCAN can give a metal moments that are too large, or that the real one lacks, and can choose the wrong order."], "caution": "The crystal's structure or ground state is in some doubt; see the notes after the results.", "values": {"mean_charges_e": {"Cu": 0.55, "Fe": 1.05, "Sn": 1.48, "S": -0.91}, "mean_basin_volumes_Å3": {"Cu": 13.8, "Fe": 13.0, "Sn": 18.9, "S": 24.5}}, "structure": {"cell": {"a": 5.442, "c": 5.313}, "sites": [["Cu", "2e", 0.5, 0, 0], ["Fe", "1b", 0.5, 0.5, 0.5], ["Sn", "1c", 0, 0, 0.5], ["S", "4n", 0.2613, 0.2613, 0.2358]], "relaxed_in": "r²SCAN", "starting_structure": "a calculated one from the Materials Project"}, "ground_state": {"method": "r²SCAN", "program": "our DFT code", "energy_above_hull_meV_per_atom": 19, "magnetic_order": "antiferromagnetic"}, "notes_on_the_results": {"notes": ["The remaining notes are on the crystal's structure and ground state.", "The ground state's bands, in r²SCAN, touch or overlap only slightly, and that functional can close a real gap."]}, "run_times": {"this_property": ["Our DFT code, r²SCAN single point with Bader charges (16 atoms, 175 k-points, spin-polarised): 19 s on 16 vCPUs (AMD EPYC)."]}}